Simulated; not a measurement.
{"formula": "PbCuVO4(OH)", "space_group": "Pnma", "property": "phonon spectrum", "method": {"name": "harmonic phonons by finite displacements in r²SCAN", "program": "Our DFT code for the forces and phonopy 4.13 for the interpolation, with our own scripts for the force constants and sums", "known_error": "In our tests of r²SCAN, 11 of 136 crystals with a measured structure had an imaginary mode, and in 7 crystals whose lowest mode was at 20i to 73i cm⁻¹, VASP's lay within 9 cm⁻¹ of it."}, "notes": ["The force constants are from frozen waves at 8 distinct wavevectors, on a superlattice that is at least 12 Å across.", "The LO–TO splitting is from Born charges and ε∞ found by perturbation theory in our DFT code with PBEsol+U, on the crystal as relaxed in PBEsol+U, with a U of 7 eV on Cu and 2.4 eV on V, so the longitudinal modes and the highest frequency are less sure than the rest.", "The optical frequencies at Γ are without the shift of the longitudinal modes.", "The zone's boundary is listed only where a wave doubles the cell.", "The dispersion's lines are in the reciprocal axes of the conventional cell, and run from Γ up to the wave that doubles the primitive cell. A point with * is interpolated, which is least sure for the lowest branches, and can make a real mode imaginary. At ζ = 0 the longitudinal modes have their shift for that direction. Only the lowest and the highest modes are listed, and … stands for the rest.", "A negative frequency is an imaginary one.", "Wavevectors q are in the reciprocal axes of the conventional cell.", "The vibrations are calculated without spin–orbit coupling, which can shift them with such heavy atoms.", "The remaining notes are on the crystal's structure and ground state.", "r²SCAN can choose the wrong magnetic order, or give one to a crystal that really has none."], "caution": "Some of these results are doubtful; see the notes after them.", "structure": {"cell": {"a": 7.729, "b": 6.05, "c": 9.199}, "sites": [["Pb", "4c", 0.1388, 0.25, 0.3313], ["Cu", "4a", 0, 0, 0], ["V", "4c", 0.1149, 0.25, 0.6993], ["O", "4c", 0.1381, 0.25, 0.062], ["O", "4c", 0.2884, 0.25, 0.5877], ["O", "4c", 0.4432, 0.25, 0.9125], ["O", "8d", 0.1113, 0.0052, 0.8035], ["H", "4c", 0.2485, 0.25, 1.0083]], "relaxed_in": "r²SCAN", "starting_structure": "a measured one from the Crystallography Open Database"}, "values": {"has_imaginary_modes": true, "most_imaginary_frequency_cm-1": -24, "most_imaginary_at": "Γ", "highest_frequency_cm-1": 3351, "optical_frequencies_at_gamma_cm-1": [-24, 31, 47, 55, 62, 65, 70, 70, 77, 78, 86, 88, 97, 101, 115, 117, 119, 124, 127, 131, 139, 140, 140, 144, 146, 146, 149, 154, 165, 173, 178, 185, 186, 194, 199, 203, 204, 204, 221, 225, 237, 248, 250, 267, 272, 290, 304, 322, 326, 330, 336, 336, 342, 342, 357, 358, 364, 373, 375, 377, 383, 388, 398, 403, 405, 410, 411, 414, 415, 422, 432, 443, 462, 486, 487, 489, 490, 682, 692, 694, 707, 722, 724, 755, 768, 811, 814, 838, 839, 851, 855, 871, 889, 964, 971, 972, 980, 1023, 1024, 1035, 1037, 3307, 3310, 3312, 3320], "highest_longitudinal_frequency_at_gamma_cm-1": 3351, "frequencies_at_zone_boundary_cm-1": {"q = (0, 0, 1/2)": [16, 16, 35, 35, 37, 37, 69, 69, 73, 73, 80, 80, 82, 82, 92, 92, 102, 102, 119, 119, 124, 124, 134, 134, 142, 142, 145, 145, 152, 152, 167, 167, 188, 188, 188, 188, 194, 194, 209, 209, 210, 210, 237, 237, 237, 237, 272, 272, 290, 290, 324, 324, 336, 336, 341, 341, 349, 349, 360, 360, 364, 364, 383, 383, 399, 399, 403, 403, 414, 414, 419, 419, 433, 433, 453, 453, 486, 486, 489, 489, 685, 685, 703, 703, 739, 739, 771, 771, 811, 811, 842, 842, 853, 853, 897, 897, 967, 967, 978, 978, 1024, 1024, 1036, 1036, 3312, 3312, 3316, 3316], "q = (1/2, 0, 1/2)": [31, 31, 40, 40, 57, 57, 60, 60, 75, 75, 85, 85, 85, 85, 100, 100, 106, 106, 120, 120, 129, 129, 130, 130, 130, 130, 155, 155, 166, 166, 175, 175, 176, 176, 180, 180, 197, 197, 209, 209, 209, 209, 229, 229, 229, 229, 269, 269, 290, 290, 326, 326, 342, 342, 343, 343, 346, 346, 356, 356, 374, 374, 374, 374, 399, 399, 401, 401, 416, 416, 426, 426, 434, 434, 453, 453, 486, 486, 489, 489, 688, 688, 699, 699, 743, 743, 748, 748, 824, 824, 836, 836, 868, 868, 885, 885, 970, 970, 973, 973, 1023, 1023, 1036, 1036, 3311, 3311, 3323, 3323], "q = (1/2, 0, 0)": [32, 32, 39, 39, 42, 42, 60, 60, 73, 73, 76, 76, 81, 81, 108, 108, 110, 110, 121, 121, 121, 121, 132, 132, 140, 140, 144, 144, 160, 160, 164, 164, 180, 180, 187, 187, 195, 195, 206, 206, 208, 208, 232, 232, 238, 238, 266, 266, 302, 302, 329, 329, 335, 335, 338, 338, 349, 349, 363, 363, 373, 373, 384, 384, 393, 393, 403, 403, 412, 412, 422, 422, 426, 426, 454, 454, 488, 488, 489, 489, 688, 688, 700, 700, 727, 727, 758, 758, 823, 823, 841, 841, 869, 869, 884, 884, 968, 968, 976, 976, 1024, 1024, 1036, 1036, 3308, 3308, 3331, 3331], "q = (0, 1/2, 0)": [41, 41, 47, 47, 59, 59, 61, 61, 63, 63, 72, 72, 94, 94, 102, 102, 117, 117, 122, 122, 127, 127, 137, 137, 138, 138, 144, 144, 149, 149, 156, 156, 162, 162, 172, 172, 180, 180, 205, 205, 221, 221, 230, 230, 248, 248, 273, 273, 322, 322, 324, 324, 325, 325, 349, 349, 350, 350, 354, 354, 373, 373, 385, 385, 399, 399, 400, 400, 409, 409, 413, 413, 426, 426, 450, 450, 488, 488, 488, 488, 703, 703, 712, 712, 741, 741, 776, 776, 811, 811, 837, 837, 853, 853, 874, 874, 970, 970, 970, 970, 1034, 1034, 1036, 1036, 3309, 3309, 3313, 3313], "q = (0, 1/2, 1/2)": [42, 42, 49, 49, 56, 56, 62, 62, 67, 67, 84, 84, 97, 97, 98, 98, 116, 116, 118, 118, 135, 135, 137, 137, 142, 142, 149, 149, 150, 150, 156, 156, 169, 169, 172, 172, 184, 184, 208, 208, 214, 214, 216, 216, 244, 244, 272, 272, 321, 321, 324, 324, 325, 325, 345, 345, 353, 353, 354, 354, 364, 364, 382, 382, 398, 398, 406, 406, 415, 415, 416, 416, 436, 436, 447, 447, 484, 484, 492, 492, 704, 704, 720, 720, 729, 729, 769, 769, 809, 809, 839, 839, 851, 851, 882, 882, 969, 969, 970, 970, 1034, 1034, 1035, 1035, 3310, 3310, 3312, 3312], "q = (1/2, 1/2, 1/2)": [49, 49, 49, 49, 61, 61, 61, 61, 68, 68, 68, 68, 101, 101, 101, 101, 114, 114, 114, 114, 132, 132, 132, 132, 144, 144, 144, 144, 153, 153, 153, 153, 178, 178, 178, 178, 198, 198, 198, 198, 217, 217, 217, 217, 262, 262, 262, 262, 316, 316, 316, 316, 344, 344, 344, 344, 347, 347, 347, 347, 375, 375, 375, 375, 394, 394, 394, 394, 416, 416, 416, 416, 443, 443, 443, 443, 486, 486, 486, 486, 713, 713, 713, 713, 746, 746, 746, 746, 827, 827, 827, 827, 867, 867, 867, 867, 970, 970, 970, 970, 1034, 1034, 1034, 1034, 3313, 3313, 3313, 3313], "q = (1/2, 1/2, 0)": [51, 51, 51, 51, 55, 55, 55, 55, 66, 66, 66, 66, 90, 90, 90, 90, 125, 125, 125, 125, 129, 129, 129, 129, 136, 136, 136, 136, 155, 155, 155, 155, 173, 173, 173, 173, 196, 196, 196, 196, 226, 226, 226, 226, 263, 263, 263, 263, 314, 314, 314, 314, 344, 344, 344, 344, 351, 351, 351, 351, 379, 379, 379, 379, 394, 394, 394, 394, 409, 409, 409, 409, 441, 441, 441, 441, 487, 487, 487, 487, 718, 718, 718, 718, 742, 742, 742, 742, 830, 830, 830, 830, 865, 865, 865, 865, 971, 971, 971, 971, 1035, 1035, 1035, 1035, 3313, 3313, 3313, 3313]}, "dispersion_cm-1": {"(ζ, 0, 0)": {"ζ = 0": [-24, 0, 0, 0, 31, 47, 55, 63, 65, 70, 70, 77, 86, 88, 97, 101, 101, 115, "…", 1037, 3307, 3312, 3320, 3351], "ζ = 1/4*": [11, 23, 24, 34, 39, 45, 54, 63, 67, 70, 72, 78, 84, 91, 96, "…", 1036, 3306, 3312, 3324, 3343], "ζ = 1/2": [32, 32, 39, 39, 42, 42, 60, 60, 73, 73, 76, 76, 81, 81, 108, 108, 110, 110, 121, 121, 121, 121, 132, 132, 140, 140, 144, 144, 160, 160, "…", 976, 976, 1024, 1024, 1036, 1036, 3308, 3308, 3331, 3331]}, "(0, ζ, 0)": {"ζ = 0": [-24, 0, 0, 0, 31, 47, 55, 62, 65, 70, 77, 78, 86, 88, 91, 97, 101, "…", 1042, 3307, 3310, 3312, 3320], "ζ = 1/4*": [20, 28, 31, 37, 49, 58, 60, 62, 64, 67, 72, 77, 85, 91, 99, "…", 1041, 3309, 3309, 3311, 3317], "ζ = 1/2": [41, 41, 47, 47, 59, 59, 61, 61, 63, 63, 72, 72, 94, 94, 102, 102, 117, 117, 122, 122, 127, 127, 137, 137, 138, 138, 144, 144, 149, 149, "…", 970, 970, 1034, 1034, 1036, 1036, 3309, 3309, 3313, 3313]}, "(0, 0, ζ)": {"ζ = 0": [-24, 0, 0, 0, 31, 47, 55, 62, 65, 70, 70, 77, 78, 86, 88, 97, 112, 115, "…", 1037, 3310, 3312, 3319, 3320], "ζ = 1/4*": [-17, 17, 19, 30, 44, 45, 53, 66, 67, 73, 73, 77, 79, 87, 88, "…", 1037, 3310, 3313, 3317, 3319], "ζ = 1/2": [16, 16, 35, 35, 37, 37, 69, 69, 73, 73, 80, 80, 82, 82, 92, 92, 102, 102, 119, 119, 124, 124, 134, 134, 142, 142, 145, 145, 152, 152, "…", 978, 978, 1024, 1024, 1036, 1036, 3312, 3312, 3316, 3316]}}, "density_of_states": {"bin_width_cm-1": 200, "percent_of_modes": [36, 26, 12, 7, 11, 4, 0, 0, 0, 0, 0, 0, 0, 0, 0, 0, 4], "percent_imaginary": 0.1}, "mean_frequency_cm-1": null, "zero_point_energy_meV_per_atom": null, "vibrational_entropy_J_per_K_mol_atoms": null, "isochoric_heat_capacity_J_per_K_mol_atoms": null}, "ground_state": {"method": "r²SCAN", "program": "our DFT code", "energy_above_hull_meV_per_atom": 0, "magnetic_order": "antiferromagnetic"}, "notes_on_the_results": {"notes": ["There are imaginary modes at 1 of the 8 wavevectors that were calculated. The lowest calculated mode is 24i cm⁻¹ at Γ. It has 62% of its kinetic energy on Pb and 29% on O, and moves the atoms mostly along b. O moves furthest. So the crystal would probably distort at 0 K, unless zero-point motion prevents it. Heat can make such a structure stable, which harmonic phonons can't show.", "The sums over the modes don't count as values, since they need every mode to be real. With every imaginary mode taken as a real one of the same size, the sums over the zone give a mean frequency of 491 cm⁻¹, a zero-point energy of 91.3 meV per atom, and at 298 K an entropy of 21.6 and a heat capacity of 17.7 J/(K·mol of atoms). The lowest gap in the spectrum runs from 273 to 288 cm⁻¹.", "The forces are those of its calculated antiferromagnetic order at 0 K.", "The remaining notes are on the crystal's structure and ground state.", "Without a U, the gap in r²SCAN of a compound with moments on an open d shell can be several times too narrow."]}, "run_times": {"this_property": ["Our DFT code, r²SCAN single point, 147 runs (spin-polarised): from 38 s (36 atoms, 64 k-points) to 2.7 min (72 atoms, 32 k-points) on 16 vCPUs (AMD EPYC), summing to 4.5 h.", "Our DFT code, PBEsol+U single point, 2 runs (36 atoms, 24 k-points, spin-polarised): 35 to 39 s each on 4 vCPUs (AMD EPYC).", "Our DFT code, PBEsol+U single point (36 atoms, 96 k-points, spin-polarised): 37 s on 16 vCPUs (AMD EPYC).", "Our DFT code, PBEsol+U search for the lowest filling of the orbitals (36 atoms, 8 k-points, spin-polarised, light settings): 63 s on 4 vCPUs (AMD EPYC).", "Our DFT code, PBEsol+U relaxation (36 atoms, 24 k-points, spin-polarised, 8 steps): 37 s on 16 vCPUs (AMD EPYC).", "Our DFT code, PBEsol+U single point with band energies, 2 runs (36 atoms, 96 k-points, spin-polarised): 24 s (bands at 25 k-points) and 64 s (bands at 75 k-points) on 16 vCPUs (AMD EPYC).", "Our DFT code, PBEsol+U DFPT permittivity and Born charges with their ground state (36 atoms, 54 k-points, further k-points of its own for the field's response, spin-polarised): 2.5 min on 16 vCPUs (AMD EPYC).", "phonopy, phonon spectrum and thermal properties from given force constants (36 atoms): 8 s on 4 vCPUs (AMD EPYC).", "phonopy, phonon density of states from given force constants (36 atoms): 3 s on 4 vCPUs (AMD EPYC).", "phonopy, phonon dispersion from given force constants (36 atoms): 2 s on 4 vCPUs (AMD EPYC).", "Together these used 73 vCPU-hours."]}}